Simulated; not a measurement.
{"formula": "As2SeS2", "space_group": "R-3m", "property": "Bader charges", "method": {"name": "r²SCAN+rVV10, with Bader's analysis of the density", "program": "our DFT code", "known_error": "In our tests on over 100 crystals, our DFT code's and VASP's mean charges of an element differed by 0.01 e in the median, and by about 0.3 e at most, in perchlorates, where our DFT code's match a calculation with all the electrons."}, "notes": ["A Bader charge is not an oxidation state: in a salt it's usually smaller, and in an alloy it also counts how the atoms share the space.", "Our own script averages the atoms' charges, and gives any maximum of the density on a bond between two like atoms of a non-metal or metalloid to those atoms."], "caution": "The crystal's structure or ground state is in some doubt; see the notes after the results.", "values": {"mean_charges_e": {"As": 0.8, "Se": -0.52, "S": -0.54}, "mean_basin_volumes_Å3": {"As": 16.2, "Se": 22.9, "S": 25.6}}, "structure": {"cell": {"a": 3.665, "c": 27.463}, "sites": [["As", "6c", 0, 0, 0.3988], ["Se", "3a", 0, 0, 0], ["S", "6c", 0, 0, 0.2194]], "relaxed_in": "r²SCAN+rVV10", "starting_structure": "a calculated one from the Alexandria database"}, "ground_state": {"method": "r²SCAN+rVV10", "program": "our DFT code", "energy_above_hull_meV_per_atom": 119, "magnetic_order": "none"}, "notes_on_the_results": {"notes": ["The remaining notes are on the crystal's structure and ground state.", "The crystal lies 119 meV per atom above another structure of this formula, one from our own calculations in space group P2_1/c.", "At its size, the gap in r²SCAN+rVV10 is typically 20 to 40% too narrow, by our tests, and can be under half the real one."]}, "run_times": {"this_property": ["Our DFT code, r²SCAN+rVV10 single point with Bader charges (5 atoms, 432 k-points): 10 s on 4 vCPUs (AMD EPYC)."]}}